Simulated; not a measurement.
{"formula": "GeSi", "space_group": "Pmma", "property": "lattice thermal conductivity", "of": {"temperature_K": 600}, "method": {"name": "the phonons' Boltzmann equation with three-phonon, four-phonon and isotope scattering, and wave-like tunnelling between branches, on forces from r²SCAN", "program": "The DFT code, phono3py 4.13 and FourPhonon 1.3, with our own scripts for the force constants", "known_error": "In our test of r²SCAN near 300 K on 44 crystals that are bonded in three dimensions, it lay typically 13% above single crystals' measured values and 50% above polycrystals', and one in ten was off by a factor of 2."}, "notes": ["Ge and Si are ordered here on sites with like surroundings, over which a real sample may mix them at random. The conductivity is the ordered model's. Scattering by disorder is left out, so the disordered alloy's may be several times lower, above all where it mixes unlike masses.", "The conductivity is a mean over directions, for the perfect lattice as it is at 0 K, whether or not that survives to this temperature.", "The force constants were fitted to the forces in 128 randomly displaced supercells, with Born charges found by perturbation theory with r²SCAN.", "The strongest bonds set the cubic forces' share, which says little of a loosely held atom.", "The carriers' medians are weighted by the heat that each mode carries, and that of the free path needn't be the product of the other two. These medians follow whichever modes still carry the heat, so more scattering can raise them.", "Branches are counted from the lowest at each wavevector.", "The phonons' mesh has 3,757 wavevectors, and a listed mode's share of the heat is that of all its equivalent wavevectors together. The modes nearest Γ also stand for the longer waves that the mesh misses, so their shares, and those of the lowest frequencies, depend on the mesh.", "The grains' walls are taken to scatter every phonon. The values by axis within one grain include tunnelling.", "Wavevectors q are in the reciprocal axes of the conventional cell."], "structure": {"cell": {"a": 3.922, "b": 3.927, "c": 5.549}, "sites": [["Ge", "2e", 0.25, 0, 0.1306], ["Si", "2f", 0.25, 0.5, 0.38]], "relaxed_in": "r²SCAN", "starting_structure": "a calculated one from the Alexandria database"}, "values": {"conductivity_W_per_m_K": 31, "conductivity_by_axis_W_per_m_K": {"a": 36, "b": 31, "c": 25}, "isotopically_pure_conductivity_W_per_m_K": 33, "conductivity_in_100_nm_grains_W_per_m_K": 13, "conductivity_by_axis_within_one_100_nm_grain_W_per_m_K": {"a": 17, "b": 12, "c": 9.8}, "frequency_below_which_heat_is_carried_in_100_nm_grains_cm-1": {"50%": 102, "90%": 224}, "percent_of_heat_by_the_lowest_three_branches_in_100_nm_grains": 65, "lattice_thermal_diffusivity_mm2_per_s": 16, "isochoric_heat_capacity_MJ_per_m3_K": 1.86, "heat_carriers": {"median_free_path_nm": 160, "median_speed_km_per_s": 3.3, "median_lifetime_ps": 43, "percent_of_heat_capacity_that_carries_half_the_heat": 1.0}, "frequency_below_which_heat_is_carried_cm-1": {"50%": 67, "90%": 158}, "percent_of_heat_by_frequency_cm-1": {"0 to 25": 16, "25 to 50": 24, "50 to 75": 17, "75 to 100": 17, "100 to 125": 10, "125 to 150": 5, "150 to 175": 3, "175 to 200": 2, "200 to 225": 1, "over 225": 4}, "percent_of_heat_by_branch": {"1": 35, "2": 24, "3": 23, "4": 7, "5": 6, "6": 2, "7 to 12": 2}, "modes_that_carry_the_most_heat": [{"branch": 1, "at": "q = (1/17, 0, 0)", "equivalent_wavevectors": 2, "frequency_cm-1": 17, "speed_km_per_s": 3.3, "lifetime_ps": 2600, "percent_of_heat": 4.7}, {"branch": 1, "at": "q = (0, 1/17, 0)", "equivalent_wavevectors": 2, "frequency_cm-1": 17, "speed_km_per_s": 3.3, "lifetime_ps": 1900, "percent_of_heat": 3.5}, {"branch": 3, "at": "q = (0, 0, 1/13)", "equivalent_wavevectors": 2, "frequency_cm-1": 28, "speed_km_per_s": 6.0, "lifetime_ps": 490, "percent_of_heat": 2.6}, {"branch": 3, "at": "q = (0, 1/17, 0)", "equivalent_wavevectors": 2, "frequency_cm-1": 33, "speed_km_per_s": 6.6, "lifetime_ps": 320, "percent_of_heat": 2.3}, {"branch": 1, "at": "q = (0, 1/17, 1/13)", "equivalent_wavevectors": 4, "frequency_cm-1": 24, "speed_km_per_s": 3.4, "lifetime_ps": 650, "percent_of_heat": 2.0}, {"branch": 1, "at": "q = (1/17, 0, 1/13)", "equivalent_wavevectors": 4, "frequency_cm-1": 23, "speed_km_per_s": 3.4, "lifetime_ps": 640, "percent_of_heat": 1.9}, {"branch": 3, "at": "q = (1/17, 1/17, 0)", "equivalent_wavevectors": 4, "frequency_cm-1": 43, "speed_km_per_s": 5.9, "lifetime_ps": 200, "percent_of_heat": 1.9}, {"branch": 1, "at": "q = (1/17, 1/17, 1/13)", "equivalent_wavevectors": 8, "frequency_cm-1": 28, "speed_km_per_s": 3.5, "lifetime_ps": 300, "percent_of_heat": 1.8}], "heat_capacity_weighted_anharmonic_linewidth_percent_of_frequency": 0.83, "cubic_forces_at_classical_thermal_displacements_percent_of_harmonic": 20, "four_phonon_percent_of_heat_carrying_phonons_scattering": 13, "tunnelling_percent_of_conductivity": 0}, "ground_state": {"method": "r²SCAN", "program": "dft", "energy_above_hull_meV_per_atom": 10, "magnetic_order": "none"}, "notes_on_the_results": {"notes": ["The conductivity would be 17% higher without four-phonon scattering, and 2% lower in the relaxation-time approximation.", "Our own correction for the longest sound waves, which phono3py's mesh samples poorly, gives 12% of the conductivity.", "By the fitted force constants, the lowest optical mode at Γ is 108 cm⁻¹, moving the atoms mostly along b, with 77% of its kinetic energy on Ge and 23% on Si; and the lowest mode of the waves that double the cell, at q = (0, 1/2, 1/2), is 67 cm⁻¹, moving the atoms mostly along a, with 100% of its kinetic energy on Ge. A mode can be low because its atoms are heavy, so these shares needn't show which atom is held most loosely.", "A separate calculation of its harmonic spectrum, by frozen waves, found no imaginary mode at its own wavevectors.", "The remaining notes are on the crystal's structure and ground state.", "At its size, the gap in r²SCAN is typically 20 to 40% too narrow, by our tests, and can be under half the real one."]}, "run_times": {"this_property": ["Drawing of randomly displaced supercells: 1 s on 4 vCPUs (Intel Xeon).", "r²SCAN single point, 120 runs: from 9 s (16 atoms, 18 k-points) to 26 s (32 atoms, 12 k-points) on 4 vCPUs (AMD EPYC), summing to 32 min.", "r²SCAN single point, 12 runs: from 7 s (28 atoms, 20 k-points) to 15 s (32 atoms, 3×3×3 k-mesh) on 16 vCPUs (AMD EPYC), summing to 2.0 min.", "r²SCAN DFPT permittivity and Born charges with their ground state (4 atoms, 240 k-points, 1,470-point k-mesh for the density and further k-points of its own for the field's response): 64 s on 4 vCPUs (AMD EPYC).", "phono3py and FourPhonon, phonon Boltzmann transport with three-phonon scattering and randomly sampled four-phonon processes, after a fit of force constants to given forces (4 atoms, 3,757 three-phonon q-points): 5.8 min on 16 vCPUs (Intel Xeon).", "Together these used 4.3 vCPU-hours."]}}